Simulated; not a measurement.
{"formula": "BiS2", "space_group": "P2_1", "property": "dielectric response", "method": {"name": "r²SCAN perturbation theory for the field, and r²SCAN+rVV10 finite displacements for the vibrations, at 0 K", "program": "dft", "known_error": "In our tests of r²SCAN on salts of Pb or Bi, without spin–orbit coupling, the static permittivity was typically 17% from the measured one and up to 68% (12 crystals), and the electronic permittivity was typically 26% too low where it was over 10 (6 crystals)."}, "notes": ["r²SCAN can greatly overstate the polar distortion of a salt of Pb or Bi, and the frequencies and the static permittivity may then be well off.", "The indices and the reflectance, at normal incidence, hold well below the gap and above the vibrations, and the polarisability is by Clausius and Mossotti's relation. A single permittivity is a mean over directions, and the single index and the reflectance follow from the mean electronic permittivity. The principal indices are listed lowest first, and the birefringence is their spread.", "Tensors have x along a and y in the plane of a and b, and a Born tensor is that of the atom at its site's listed position, with a row for each direction of the field. An element's sites are numbered in the structure's order.", "The listed frequencies are harmonic, at Γ and transverse, with each degenerate set given once. Stability away from Γ wasn't calculated.", "The static permittivity is for a cell that keeps its shape, so it leaves out any part from a piezoelectric strain.", "The remaining notes are on the crystal's structure and ground state.", "Without spin–orbit coupling, the gap in r²SCAN+rVV10 of a compound of Pb, Bi or Po can be far wider than the real one, as it is in PbTe and Bi₂Te₃.", "With spin–orbit coupling a gap in r²SCAN+rVV10 is usually too narrow, so it needn't be nearer the real one than the gap without."], "caution": "Some of these results are doubtful; see the notes after them.", "structure": {"cell": {"a": 4.028, "b": 10.156, "c": 7.313, "beta": 106.03}, "sites": [["Bi", "2a", 0.0583, 0, 0.1192], ["Bi", "2a", 0.2796, 0.7647, 0.5584], ["S", "2a", 0.0838, 0.2538, 0.1693], ["S", "2a", 0.2958, 0.509, 0.591], ["S", "2a", 0.37, 0.2277, 0.7403], ["S", "2a", 0.4186, 0.0368, 0.8396]], "relaxed_in": "r²SCAN+rVV10", "starting_structure": "a guess, made by putting other elements into another crystal's structure, and relaxing or resizing it with learned potentials"}, "values": {"static_permittivity": 49.9, "electronic_permittivity": 12.1, "ionic_permittivity": 37.8, "refractive_index": 3.47, "principal_refractive_indices": [3.386, 3.402, 3.625], "birefringence": 0.239, "reflectance_below_the_gap": 0.306, "electronic_polarisability_Å3_per_formula_unit": 13.5, "static_permittivity_tensor": [[95.6, 0, 0], [0, 22.1, 0], [0, 0, 32.0]], "electronic_permittivity_tensor": [[13.1, 0, 0], [0, 11.5, 0], [0, 0, 11.6]], "born_charges_e": [{"site": "Bi1", "mean": 5.04, "tensor": [[6.11, 0, -0.01], [0, 4.07, 0.15], [0, 1.49, 4.95]]}, {"site": "Bi2", "mean": 5.32, "tensor": [[6.4, 0, 0], [0, 4.78, -0.36], [0, -1.29, 4.8]]}, {"site": "S1", "mean": -3.08, "tensor": [[-3.52, 0, 0], [0, -2.98, 0.05], [0, -0.61, -2.75]]}, {"site": "S2", "mean": -3.45, "tensor": [[-3.63, 0, 0], [0, -3.99, -0.2], [0, 0.53, -2.74]]}, {"site": "S3", "mean": -1.9, "tensor": [[-2.9, 0, 0], [0, -0.56, -0.23], [0, -0.37, -2.24]]}, {"site": "S4", "mean": -1.93, "tensor": [[-2.47, 0, 0], [0.01, -1.31, 0.28], [0, -0.04, -2.02]]}], "infrared_active_frequencies_cm-1": [23, 36, 42, 47, 59, 61, 81, 83, 86, 95, 103, 111, 114, 171, 174, 176, 187, 198, 198, 205, 205, 208, 214, 231, 231, 235, 237, 259, 276, 298, 301, 488, 488], "permittivity_that_each_adds": [0.0, 0.0, 0.01, 0.16, 0.01, 1.88, 27.3, 0.02, 0.01, 0.0, 1.55, 2.18, 0.19, 2.34, 0.02, 0.0, 0.41, 0.15, 0.0, 0.04, 0.0, 0.0, 0.01, 0.11, 0.36, 0.26, 0.03, 0.72, 0.02, 0.03, 0.02, 0.0, 0.0], "other_optical_frequencies_cm-1": [], "highest_polar_longitudinal_frequency_cm-1": 488}, "ground_state": {"method": "r²SCAN+rVV10", "program": "dft", "energy_above_hull_meV_per_atom": 22, "magnetic_order": "none"}, "notes_on_the_results": {"notes": ["Light that passes straight through the layers has indices of 3.402 and 3.625, which differ by 0.223. The least direct gap is only 1.16 eV in r²SCAN+rVV10, whose gaps are usually too narrow, and spin–orbit coupling is left out, so the electronic permittivity and the figures that follow from it may be far off.", "For a field straight across the layers the static permittivity is 22.1. Of the 37.8 that the ions add to the mean permittivity, 27.3 comes from the vibration at 81 cm⁻¹ (kinetic energy 77% S and 23% Bi). The lowest vibration that adds 0.1 or more is at 47 cm⁻¹ (82% Bi and 18% S), and adds 0.16. The polar vibrations' mean frequency, weighted by what each adds and taken over inverse squares, is 85 cm⁻¹.", "The lowest optical vibration's kinetic energy is 89% Bi and 11% S, and the highest one's 100% S.", "The remaining notes are on the crystal's structure and ground state.", "The crystal's structure is within 0.1 Å of space group Cmc2_1.", "Another structure of this formula, one from the Materials Project in space group C2/m, lies 11 meV per atom below the crystal."]}, "run_times": {"this_property": ["r²SCAN+rVV10 finite-difference Γ-point phonons with their ground state (12 atoms, 105 k-points): 4.2 min on 16 vCPUs (Intel Xeon).", "r²SCAN DFPT permittivity and Born charges with their ground state (12 atoms, 105 k-points, 400-point k-mesh for the density and further k-points of its own for the field's response): 3.3 min on 16 vCPUs (Intel Xeon).", "Together these used 2.0 vCPU-hours."]}}